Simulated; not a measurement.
{"formula": "K3Tl4I8", "space_group": "C2/m", "property": "magnetic ground state among collinear orders", "method": {"name": "r²SCAN+rVV10", "program": "dft", "known_error": "On oxides and halides that come out as metals without a U in our tests, it told rightly whether a magnet has a net moment or is an antiferromagnet in 25 of 44, and gave moments to 32 of 38 that have no magnetic order. Its competing phases and elements may have used any of our builds. Put on one zero, their energies agreed within 0.13 meV per atom in nine of ten, but about one magnetic run in fifty ended in another state."}, "notes": ["The moments are spins alone, and a site's is that within a sphere whose radius is about 0.4 of its atom's shortest bond.", "A label such as Tl2 counts that element's sites, in the structure's order.", "The values with spin–orbit coupling rest on a further run, with no atom moved and the spins started along c. All the others leave it out.", "Without a U, r²SCAN+rVV10 can turn an insulating oxide or halide with moments into a metal.", "r²SCAN+rVV10 can give a metal moments that are too large, or that the real one lacks, and can choose the wrong order."], "caution": "Some of these results are doubtful; see the notes after them.", "structure": {"cell": {"a": 13.88, "b": 13.87, "c": 9.787, "beta": 134.83}, "sites": [["K", "2a", 0, 0, 0], ["K", "4e", 0.25, 0.25, 0], ["Tl", "2b", 0, 0.5, 0], ["Tl", "2d", 0, 0.5, 0.5], ["Tl", "4f", 0.25, 0.25, 0.5], ["I", "4g", 0, 0.2493, 0], ["I", "4h", 0, 0.2658, 0.5], ["I", "4i", 0.2651, 0, 0.4993], ["I", "4i", 0.2669, 0, 0.0341]], "relaxed_in": "r²SCAN+rVV10", "starting_structure": "a calculated one from the Alexandria database"}, "values": {"magnetic_order": "antiferromagnetic", "kind_of_order_is_decided_in_this_method": true, "net_moment_μB_per_formula_unit": 0.0, "site_moments_μB": {"Tl2": [0.21, -0.21], "I2": [0.08, -0.08], "I3": [0.08, -0.08], "I4": [0.09, -0.09]}, "with_spin_orbit": {"sizes_of_spin_moments_μB": {"Tl": {"from": 0.0, "to": 0.2}}}, "without_it_on_the_same_k_points": {"sizes_of_spin_moments_μB": {"Tl": {"from": 0.0, "to": 0.21}}}, "list_of_orders": [{"order": "the ground state's order (spins opposed in none of the Tl2–Tl2 pairs at 9.78 Å and all at 9.81 Å)", "energy_meV_per_magnetic_atom": -7.3}, {"order": "spins opposed in none of the Tl2–Tl2 pairs at 9.78 Å and half at 9.81 Å", "energy_meV_per_magnetic_atom": -7.2}, {"order": "spins opposed in all of the Tl2–Tl2 pairs at 9.78 Å and none at 9.81 Å", "energy_meV_per_magnetic_atom": -6.8}, {"order": "spins opposed in all of the Tl2–Tl2 pairs at 9.78 Å and half at 9.81 Å", "energy_meV_per_magnetic_atom": -6.2}, {"order": "parallel spins", "energy_meV_per_magnetic_atom": 0}]}, "ground_state": {"method": "r²SCAN+rVV10", "program": "dft", "energy_above_hull_meV_per_atom": 53}, "notes_on_the_results": {"notes": ["By their coarse meshes of k-points, the list's energies can be several meV off.", "Spins are parallel out to 9.79 Å, and opposed in all of the Tl2–Tl2 pairs at 9.81 Å and in none at 9.84 Å. The spins form alternating (010) layers, 6.9 Å apart. With its spins parallel, the net moment is 0.89 μB per formula unit, which counts the spin outside the spheres too.", "This is the lowest state found from seven collinear starts. The list's distances and energies, per magnetic atom, are from rougher runs with fewer k-points, on the structure relaxed from parallel spins. With the two compared states relaxed and with the full k-points, this state lies 10.1 meV per magnetic atom below parallel spins. The list leaves out further states, from −5.0 up. The atoms that count as magnetic here are 1/4 of the Tl.", "Spin–orbit coupling takes the ground state's density of states at the Fermi level from 0.13 to 0.16 per eV per atom."]}}